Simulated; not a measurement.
{"formula": "CoNi12Ga3", "space_group": "P4/mmm", "property": "magnetocrystalline anisotropy and orbital moments", "method": {"name": "r²SCAN with spin–orbit coupling, in the projected form, by second variation, summed by tetrahedra, without the spins' canting", "program": "dft", "known_error": "On 20 ferromagnetic metals in our tests, given their measured structures and orders, it had the measured easy direction for 16 and the anisotropy constant within a factor of two for 10, but another order can reverse its sign. r²SCAN has no unique form for spins that can tilt. On 60 random magnets with small cells, in the DFT code but with smearing, older PAW data and coarser k-meshes, the spin–orbit part in its multicollinear form, which we trust less, differed from the projected form's by a median of 21%, and had the other sign for 6."}, "notes": ["The anisotropy field is 2K/M, the magnetic hardness is √(K/μ₀M²), and the bound on the energy product is for a coercivity as large as that field.", "The anisotropy is for 0 K, and includes the dipolar energy. We haven't tested the orbital moments against measurements.", "An element's sites are numbered as they come in the structure.", "The remaining notes are on the crystal's structure and ground state.", "r²SCAN puts the magnetic metals Cr, Fe and Co too low in energy beside many of their compounds, so one that has been made can seem unstable, most of all where that element is among its competing phases.", "r²SCAN can give a metal moments that are too large, or that the real one lacks, and can choose the wrong order."], "structure": {"cell": {"a": 3.523, "c": 14.133}, "sites": [["Co", "1a", 0, 0, 0], ["Ni", "1c", 0.5, 0.5, 0], ["Ni", "1d", 0.5, 0.5, 0.5], ["Ni", "2h", 0.5, 0.5, 0.248], ["Ni", "4i", 0, 0.5, 0.1214], ["Ni", "4i", 0, 0.5, 0.374], ["Ga", "1b", 0, 0, 0.5], ["Ga", "2g", 0, 0, 0.2492]], "relaxed_in": "r²SCAN", "starting_structure": "a calculated one from the Alexandria database"}, "values": {"anisotropy_constant_MJ_per_m3": 0.27, "anisotropy_energy_meV_per_magnetic_atom": 0.05, "easy_axis": "c", "direction_is_clear_of_the_k_point_error": true, "anisotropy_field_T": 1.4, "magnetic_hardness_parameter": 1.2, "bound_on_the_energy_product_kJ_per_m3": 47, "spin_magnetisation_T": 0.49, "orbital_moments_μB": {"spins along c": {"Co": 0.079, "Ni1": 0.062, "Ni2": 0.019, "Ni3": 0.018, "Ni4": 0.04, "Ni5": 0.022}, "spins along a": {"Co": 0.08, "Ni1": 0.044, "Ni2": 0.025, "Ni3": 0.025, "Ni4": 0.036, "Ni5": 0.02}}}, "ground_state": {"method": "r²SCAN", "program": "dft", "energy_above_hull_meV_per_atom": 3, "magnetic_order": "ferromagnetic"}, "notes_on_the_results": {"notes": ["Spin–orbit coupling is added to the collinear state by second variation. In r²SCAN the spin moments within atomic spheres are Co 2.10, Ni1 0.81, Ni2 0.39, Ni3 0.41, Ni4 0.66, Ni5 0.37, Ga1 −0.03, Ga2 −0.03 μB. The magnetic atoms are taken to be those of Co, Ni1 and Ni4.", "The easy axis is c. Spins at right angles to it, along a, cost 0.050 meV per magnetic atom more, so K = 0.274 MJ/m³, to within about 0.016 from the k-points and how they are summed.", "In meV per magnetic atom, the energy along a less that along c is made of +0.055 from spin–orbit coupling in second variation with smearing, +0.004 from removing the smearing and −0.009 from the dipolar fields between the atoms (without a sample's shape). Half the change in each element's spin–orbit energy is Co −0.025, Ni +0.081, Ga −0.002. That splits what two elements cause together equally between them, and would add up to the first part if second order were exact.", "Orbital moments are means over a site's atoms, projected on orthogonalised (Löwdin) atomic orbitals, in second variation, and positive where parallel to the atom's spin.", "The dipolar part is summed over the spin density of the run without spin–orbit coupling. It leaves out each atom's field on itself, taking an atom to be all the points that lie nearest to it.", "In its projected form, r²SCAN sees the spin density only along the direction that is being tested, so a tilt of the spins away from that direction has no exchange field. Symmetry lets the spins cant when they lie along some of these directions. The projected form leaves out the energy of that canting, which can exceed the whole anisotropy, and reverse its sign.", "The finest k-mesh has 2,904 points. The directions' energies are summed on it by tetrahedra, which have no smearing but converge more slowly with the k-mesh. The density, the spin and orbital moments and the elements' shares have a Gaussian smearing of 0.1 eV. The PAW data and the cutoff, of 561 eV, are the defaults of the DFT code."]}, "run_times": {"this_property": ["r²SCAN single point (16 atoms, 363 k-points, spin-polarised): 79 s on 8 vCPUs (Intel Xeon).", "NumPy and SciPy, dipolar sum over the spin density: 12 s on 8 vCPUs (Intel Xeon).", "r²SCAN single point with force-theorem magnetic anisotropy, continued from the converged state (16 atoms, 363 k-points, 2,904-point k-mesh for the non-self-consistent bands, spin-polarised): 12 min on 8 vCPUs (Intel Xeon).", "Together these used 1.9 vCPU-hours."]}}